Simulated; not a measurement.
{"material": "amorphous SiO₂/largely crystalline HfO₂ with an oxide layer of 75% Ga and 25% Sn", "family": "dipole layers between amorphous silica and largely crystalline hafnia", "design": {"dopant": "Ga", "codopant": "Sn", "share": 25}, "added_cations_1e14_per_cm2": {"Ga": 5.44, "Sn": 1.81}, "method": "Learned potentials made this structure. NEP89 quenched the two films, and PET-MAD relaxed them, and then, with every mass set to 25 u, melted the middle of the stack at 5000 K, held it at 3200 K for 4.5 ps, cooled it to 1400 K in 9 ps and then to 100 K, and relaxed it. r²SCAN at 500 eV (PAW, Γ point, dipole correction) then relaxed it for up to 12 steps, towards 0.12 eV/Å. Atoms tagged 0 stayed where the potentials put them, and those tagged 2 moved as one body. The undoped stacks' and crystalline oxides' values were calculated beforehand in the DFT code, with the same PAW files. A threshold shift is the vacuum step of a blank, which is the same stack with a layer of HfO₂, less this stack's.", "check_against_measurements": "This method missed its check: for six elements, differences between mean shifts were 0.32 V off, where 0.25 was allowed and predicting no change gives 0.44. That supports a large change's direction, and not its size. The other quantities are unchecked. No measured shift was compared for Ga. No measured shift was compared for Sn.", "limits": "There is no silicon channel, gate metal or fixed charge, and the layer was put at the interface by hand. The potentials have no explicit long-range electrostatics. PET-MAD's energies favour large dipoles more than r²SCAN's do, so it probably exaggerates differences between layers. The slab's free faces can set its gap. The melt's height is fixed by an assumed volume for each oxide, which the added thickness mostly repeats.", "note": "This is one small glass. Its step scatters from glass to glass by 0.6 to 1.2 V, depending on the layer, so only the mean of many is a prediction. A state's shares are as the DFT code divides it among the atoms, and another division would give other shares.", "zero_of_the_shifts": "The blank only adds HfO₂ to HfO₂, which should shift nothing, yet its vacuum step lies 0.26 ± 0.05 V from that of the stack with no layer, for an unknown cause. So the zero of these shifts is unsure by about that much, and those from the blank were mostly more negative than the measured ones.", "threshold_shift_of_all_cells_V": {"mean": 0.078, "standard_error": 0.067, "cells": 119, "mean_from_the_stack_with_no_layer": 0.344}, "r2SCAN": {"vacuum_step_hafnia_less_silica_eV": -2.44, "slab_gap_eV": 3.049, "highest_filled_state_shares": {"Si": 0.01, "O": 0.94, "Hf": 0.01, "Ga": 0.03, "Sn": 0.01}, "lowest_empty_state_shares": {"Si": 0.03, "O": 0.56, "Hf": 0.05, "Ga": 0.04, "Sn": 0.32}, "threshold_shift_V": 0.961, "largest_force_left_eV_per_angstrom": 0.098, "dopants": {"Ga": {"effective_coordination_number": 4.02, "oxygen_bond_angstrom": 1.853, "share_of_its_oxygens_on_Si": 0.35, "share_of_its_oxygens_on_Hf": 0.6}, "Sn": {"effective_coordination_number": 4.38, "oxygen_bond_angstrom": 1.998, "share_of_its_oxygens_on_Si": 0.56, "share_of_its_oxygens_on_Hf": 0.33}}, "Si_O_Si_bridges": 41, "oxygens_on_one_Si": 14, "O_O_bonds": 0}, "structure_from_the_learned_potentials": {"cell_angstrom": [10.5, 10.5, 29.0], "elements": "Si O Si O O O O O O Si O O Si O O O Si O O O Si O O O Si O O O O O Si O Si Si Si Si Si Si O O O O O Si Si O O O Si O O Si O Si Si O O Si O Si O O O O Si O O O O O Si O O Hf O O O O O O O O Hf Hf O Hf O O Hf O O O O O O O O O Hf Hf Hf Hf Hf Hf Hf O Hf O O O O O Hf Hf Hf Hf O O O Hf O O O Hf O O O Hf O O O O O Hf Hf O O O O Hf O Hf O O O O Ga O O O Ga Ga O O O Ga Ga O Ga O O O O Sn Sn", "tags": "001010011000010001111111000001010000111000110110110101100110010001101110211221221112112121212112221212111221111211212211222211222212122112121221111111111111111111111", "positions_angstrom": [[4.132, 8.754, 6.074], [2.688, 8.373, 5.372], [0.074, 7.776, 13.597], [7.721, 10.191, 6.436], [9.756, 8.276, 12.257], [3.812, 10.216, 6.682], [1.936, 1.716, 6.193], [4.585, 3.87, 10.992], [6.131, 3.167, 13.156], [5.612, 3.394, 6.786], [0.353, 2.418, 8.282], [10.269, 0.332, 6.789], [8.254, 7.881, 8.61], [9.468, 2.582, 10.459], [8.756, 3.938, 8.045], [3.432, 5.638, 8.492], [9.342, 2.672, 8.876], [3.07, 1.411, 11.179], [1.026, 4.165, 11.578], [5.354, 1.609, 9.984], [3.768, 8.856, 11.092], [7.095, 3.605, 10.547], [7.0, 2.035, 15.918], [1.328, 6.325, 10.107], [0.407, 1.832, 6.744], [3.043, 1.366, 8.462], [9.001, 9.326, 8.592], [4.945, 4.82, 6.363], [0.233, 7.231, 5.694], [9.492, 7.147, 14.672], [9.237, 6.753, 6.132], [3.476, 7.577, 10.189], [8.638, 3.799, 6.418], [2.546, 6.866, 9.117], [3.883, 5.871, 6.938], [1.753, 7.31, 6.22], [0.638, 5.722, 11.444], [5.851, 7.21, 12.833], [4.24, 9.906, 9.964], [9.83, 2.774, 5.917], [2.514, 5.866, 6.042], [5.71, 3.415, 8.39], [1.266, 3.422, 13.97], [2.217, 0.59, 12.29], [7.04, 8.724, 6.216], [5.656, 3.435, 18.003], [2.44, 9.51, 11.802], [8.46, 1.379, 8.398], [5.664, 3.198, 9.972], [0.994, 6.492, 12.924], [4.424, 7.41, 6.962], [8.692, 7.258, 11.547], [5.634, 8.903, 5.412], [2.864, 7.423, 16.282], [0.46, 3.007, 12.598], [9.16, 6.843, 7.755], [8.917, 5.226, 5.705], [3.882, 0.977, 9.846], [7.996, 7.554, 10.131], [3.354, 1.25, 6.894], [6.888, 8.104, 7.738], [9.517, 5.878, 11.341], [7.098, 3.296, 6.121], [4.581, 2.198, 6.382], [8.854, 0.055, 7.548], [5.402, 5.735, 12.504], [0.815, 1.432, 12.28], [1.863, 7.658, 7.839], [7.432, 7.255, 12.53], [5.929, 7.481, 14.45], [4.944, 4.178, 12.571], [8.114, 7.74, 5.47], [9.131, 1.617, 23.573], [6.762, 1.605, 18.15], [8.048, 5.133, 19.919], [6.322, 1.615, 23.624], [9.132, 5.12, 23.571], [8.026, 8.602, 19.959], [1.392, 3.366, 21.812], [3.887, 8.616, 23.574], [8.069, 10.448, 18.08], [8.309, 6.955, 17.779], [2.049, 10.165, 15.455], [10.426, 10.364, 23.2], [8.133, 3.394, 17.942], [4.279, 3.341, 19.55], [3.882, 1.622, 23.569], [5.316, 5.153, 19.797], [7.759, 1.617, 22.1], [5.34, 1.586, 19.686], [3.923, 6.865, 21.615], [5.278, 8.662, 19.754], [9.138, 8.618, 23.574], [2.799, 5.155, 19.904], [1.512, 8.253, 16.761], [3.879, 5.12, 23.575], [6.321, 5.115, 23.625], [3.917, 3.373, 21.614], [6.734, 5.132, 18.296], [5.176, 6.866, 23.2], [6.778, 8.748, 18.316], [2.51, 5.118, 22.098], [9.453, 3.367, 19.47], [9.35, 6.885, 19.525], [4.218, 6.877, 19.487], [6.642, 3.367, 21.811], [10.429, 6.866, 23.196], [1.734, 4.623, 16.129], [5.579, 10.383, 17.881], [8.022, 1.715, 19.902], [0.329, 10.405, 18.081], [9.168, 3.365, 21.617], [1.752, 4.842, 18.118], [1.513, 1.559, 18.351], [7.759, 5.117, 22.1], [4.171, 10.387, 19.439], [9.171, 10.365, 21.616], [1.072, 5.117, 23.622], [5.204, 0.241, 14.638], [9.419, 10.404, 19.517], [1.072, 1.615, 23.628], [6.328, 8.618, 23.626], [6.645, 10.366, 21.808], [5.171, 3.367, 23.198], [5.739, 6.917, 18.034], [2.666, 0.533, 13.845], [6.647, 6.868, 21.814], [5.179, 10.365, 23.198], [1.395, 10.367, 21.812], [3.922, 10.363, 21.617], [2.771, 8.568, 19.824], [9.172, 6.868, 21.614], [2.913, 3.205, 18.103], [2.514, 8.618, 22.1], [2.508, 1.617, 22.101], [2.799, 1.532, 19.997], [0.048, 1.655, 19.837], [1.398, 6.868, 21.806], [0.377, 3.242, 17.941], [10.422, 3.365, 23.2], [2.823, 10.449, 17.879], [7.763, 8.617, 22.101], [1.078, 8.615, 23.623], [7.033, 8.733, 16.248], [7.531, 0.922, 12.887], [1.297, 1.432, 16.155], [0.62, 3.123, 15.716], [0.04, 8.453, 19.539], [0.893, 8.981, 14.299], [7.055, 5.202, 16.118], [6.378, 1.508, 14.179], [7.992, 3.549, 15.982], [3.762, 8.783, 15.944], [3.71, 4.098, 13.559], [9.42, 3.207, 13.015], [5.485, 9.134, 15.266], [2.375, 4.952, 14.385], [9.595, 4.025, 15.561], [1.504, 8.976, 18.485], [0.08, 5.324, 19.25], [3.1, 6.54, 17.678], [4.914, 8.367, 12.164], [2.895, 6.624, 14.918], [8.025, 2.494, 11.855], [7.802, 6.989, 15.64]]}, "structure_after_r2SCAN": {"cell_angstrom": [10.5, 10.5, 29.0], "elements": "Si O Si O O O O O O Si O O Si O O O Si O O O Si O O O Si O O O O O Si O Si Si Si Si Si Si O O O O O Si Si O O O Si O O Si O Si Si O O Si O Si O O O O Si O O O O O Si O O Hf O O O O O O O O Hf Hf O Hf O O Hf O O O O O O O O O Hf Hf Hf Hf Hf Hf Hf O Hf O O O O O Hf Hf Hf Hf O O O Hf O O O Hf O O O Hf O O O O O Hf Hf O O O O Hf O Hf O O O O Ga O O O Ga Ga O O O Ga Ga O Ga O O O O Sn Sn", "tags": "001010011000010001111111000001010000111000110110110101100110010001101110211221221112112121212112221212111221111211212211222211222212122112121221111111111111111111111", "positions_angstrom": [[4.132, 8.754, 6.074], [2.688, 8.373, 5.372], [0.063, 7.849, 13.517], [7.721, 10.191, 6.436], [9.721, 8.313, 12.179], [3.812, 10.216, 6.682], [1.936, 1.716, 6.193], [4.612, 3.833, 10.996], [6.216, 3.254, 13.142], [5.612, 3.394, 6.786], [0.353, 2.418, 8.282], [10.269, 0.332, 6.789], [8.254, 7.881, 8.61], [9.505, 2.585, 10.455], [8.756, 3.938, 8.045], [3.432, 5.638, 8.492], [9.342, 2.672, 8.876], [3.13, 1.421, 11.166], [1.042, 4.206, 11.503], [5.391, 1.585, 9.969], [3.773, 8.874, 11.055], [7.12, 3.607, 10.521], [6.985, 2.139, 15.819], [1.298, 6.363, 10.072], [0.407, 1.832, 6.744], [3.043, 1.366, 8.462], [9.001, 9.326, 8.592], [4.945, 4.82, 6.363], [0.233, 7.231, 5.694], [9.492, 7.256, 14.624], [9.237, 6.753, 6.132], [3.472, 7.563, 10.204], [8.638, 3.799, 6.418], [2.546, 6.866, 9.117], [3.883, 5.871, 6.938], [1.753, 7.31, 6.22], [0.621, 5.758, 11.404], [5.832, 7.233, 12.774], [4.225, 9.899, 9.903], [9.83, 2.774, 5.917], [2.514, 5.866, 6.042], [5.71, 3.415, 8.39], [1.302, 3.489, 13.875], [2.246, 0.618, 12.256], [7.04, 8.724, 6.216], [5.583, 3.574, 17.84], [2.464, 9.536, 11.788], [8.46, 1.379, 8.398], [5.688, 3.178, 9.962], [0.973, 6.551, 12.863], [4.424, 7.41, 6.962], [8.669, 7.254, 11.523], [5.634, 8.903, 5.412], [2.832, 7.524, 16.13], [0.493, 3.04, 12.513], [9.16, 6.843, 7.755], [8.917, 5.226, 5.705], [3.907, 0.976, 9.817], [7.953, 7.546, 10.124], [3.354, 1.25, 6.894], [6.888, 8.104, 7.738], [9.496, 5.876, 11.323], [7.098, 3.296, 6.121], [4.581, 2.198, 6.382], [8.854, 0.055, 7.548], [5.353, 5.778, 12.411], [0.847, 1.464, 12.215], [1.863, 7.658, 7.839], [7.436, 7.221, 12.55], [5.867, 7.514, 14.39], [4.982, 4.205, 12.552], [8.114, 7.74, 5.47], [9.072, 1.759, 23.407], [6.7, 1.742, 17.989], [7.979, 5.28, 19.764], [6.263, 1.757, 23.457], [9.073, 5.261, 23.404], [7.959, 8.732, 19.795], [1.333, 3.508, 21.645], [3.828, 8.758, 23.408], [8.009, 10.582, 17.927], [8.244, 7.074, 17.618], [1.966, 10.277, 15.396], [10.367, 10.506, 23.034], [8.069, 3.548, 17.79], [4.217, 3.481, 19.379], [3.823, 1.764, 23.403], [5.257, 5.291, 19.639], [7.7, 1.758, 21.934], [5.271, 1.725, 19.519], [3.864, 7.007, 21.448], [5.212, 8.809, 19.588], [9.079, 8.76, 23.408], [2.739, 5.294, 19.754], [1.467, 8.334, 16.621], [3.82, 5.261, 23.408], [6.262, 5.257, 23.458], [3.858, 3.515, 21.448], [6.666, 5.266, 18.133], [5.117, 7.008, 23.034], [6.714, 8.89, 18.149], [2.452, 5.259, 21.932], [9.382, 3.51, 19.307], [9.278, 7.017, 19.364], [4.168, 7.012, 19.326], [6.583, 3.508, 21.644], [10.37, 7.008, 23.029], [1.658, 4.77, 16.002], [5.514, 10.523, 17.711], [7.959, 1.859, 19.739], [0.275, 10.511, 17.926], [9.109, 3.507, 21.45], [1.683, 4.986, 17.974], [1.436, 1.702, 18.19], [7.7, 5.258, 21.934], [4.109, 10.529, 19.259], [9.112, 10.507, 21.45], [1.013, 5.259, 23.455], [5.195, 0.322, 14.486], [9.359, 10.532, 19.352], [1.013, 1.757, 23.461], [6.269, 8.76, 23.459], [6.586, 10.507, 21.642], [5.112, 3.508, 23.032], [5.676, 7.057, 17.88], [2.668, 0.609, 13.82], [6.588, 7.01, 21.647], [5.12, 10.506, 23.032], [1.336, 10.509, 21.646], [3.863, 10.505, 21.451], [2.706, 8.711, 19.663], [9.113, 7.01, 21.448], [2.837, 3.346, 17.955], [2.455, 8.759, 21.934], [2.449, 1.759, 21.934], [2.732, 1.654, 19.83], [-0.025, 1.782, 19.668], [1.339, 7.01, 21.64], [0.303, 3.388, 17.8], [10.363, 3.507, 23.034], [2.754, 10.58, 17.69], [7.704, 8.758, 21.935], [1.02, 8.757, 23.457], [6.998, 8.861, 16.093], [7.569, 0.949, 12.842], [1.193, 1.577, 16.031], [0.535, 3.274, 15.571], [-0.019, 8.574, 19.392], [0.88, 9.068, 14.19], [6.99, 5.326, 15.972], [6.395, 1.567, 14.099], [7.93, 3.689, 15.826], [3.718, 8.888, 15.822], [3.798, 4.112, 13.601], [9.462, 3.222, 12.982], [5.425, 9.215, 15.119], [2.419, 5.007, 14.302], [9.532, 4.214, 15.443], [1.438, 9.083, 18.329], [0.013, 5.468, 19.102], [3.056, 6.651, 17.536], [4.953, 8.424, 12.106], [2.916, 6.702, 14.786], [8.064, 2.517, 11.827], [7.756, 7.105, 15.49]]}, "run_times": ["melt and quench of 2 cells with the learned potential PET-MAD, 64 runs (165 atoms): 4,170 to 7,216 s each on 4 vCPUs (AMD EPYC).", "r²SCAN relaxation, 128 runs (165 atoms): 129 to 1,462 s each on 16 vCPUs (AMD EPYC, Intel Xeon).", "HSE06 single point, 4 runs (165 atoms): 573 to 1,313 s each on 16 vCPUs (AMD EPYC, Intel Xeon)."]}